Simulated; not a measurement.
{"formula": "GeS2", "space_group": "P2_1/c", "property": "relaxed structure and ground state", "method": {"name": "r²SCAN0", "program": "dft", "in_general": "The crystal is relaxed with density functional theory in a plane-wave PAW code, using r²SCAN0, a hybrid of r²SCAN with a quarter of exact exchange, with spin. DFT starts from a learned potential's guess (PET-MAD or PET-OMat) where that lies near the starting structure, and from the starting structure too where the guess goes far. A few collinear magnetic orders are tried wherever a moment survives, and the relaxation keeps the starting symmetry unless such an order lowers it. All this is at 0 K, for perfectly ordered crystals, without zero-point energy, spin–orbit coupling, a Hubbard U or long-range dispersion forces. Here r²SCAN relaxes each crystal first and searches its magnetic orders. r²SCAN0 then relaxes it again on a coarser k-mesh, and its energy is corrected to the usual mesh by the change that r²SCAN shows between the two. In HSE06, where we tested it, that leaves an error of about 2 meV per atom in an insulator, and up to 20 in a metal. Where both functionals give a crystal no moments and a gap of over 0.15 eV, and r²SCAN shows that the coarser mesh displaces its structure, that is corrected in the same way.", "caveats": ["r²SCAN0 is meant for wide gaps. In our tests, those that it put under 5 eV were 0.8 eV too wide on average."]}, "structure": {"cell": {"a": 6.76, "b": 16.23, "c": 12.219, "beta": 91.09}, "sites": [["Ge", "4e", 0.1655, 0.1542, 0.28], ["Ge", "4e", 0.16, 0.6923, 0.7795], ["Ge", "4e", 0.3412, 0.1545, 0.7196], ["Ge", "4e", 0.333, 0.503, 0.7146], ["S", "4e", 0.0863, 0.1714, 0.6063], ["S", "4e", 0.1548, 0.6808, 0.2144], ["S", "4e", 0.1627, 0.6064, 0.6397], ["S", "4e", 0.222, 0.04, 0.3747], ["S", "4e", 0.275, 0.1108, 0.1197], ["S", "4e", 0.3375, 0.2434, 0.8558], ["S", "4e", 0.3464, 0.0293, 0.7904], ["S", "4e", 0.4117, 0.673, 0.8943]], "relaxed_in": "r²SCAN0", "starting_structure": "a measured one from the Crystallography Open Database", "before_relaxation": {"space_group": "P2_1/c", "cell": {"a": 6.72, "b": 16.101, "c": 11.436, "beta": 90.88}, "sites": [["Ge", "4e", 0.157, 0.1531, 0.2787], ["Ge", "4e", 0.1734, 0.6927, 0.7777], ["Ge", "4e", 0.3286, 0.1514, 0.7202], ["Ge", "4e", 0.3396, 0.5026, 0.7057], ["S", "4e", 0.0728, 0.1681, 0.6], ["S", "4e", 0.1687, 0.6773, 0.2141], ["S", "4e", 0.1767, 0.6091, 0.6236], ["S", "4e", 0.221, 0.037, 0.3774], ["S", "4e", 0.2708, 0.1126, 0.1067], ["S", "4e", 0.3274, 0.2436, 0.8631], ["S", "4e", 0.3339, 0.0255, 0.7989], ["S", "4e", 0.4211, 0.6684, 0.902]]}}, "values": {"volume_Å3_per_atom": 27.93, "density_g_per_cm3": 2.71, "formation_energy_eV_per_atom": -0.438, "band_gap_eV": 4.51, "least_direct_gap_eV": 4.51, "magnetic_order": "none"}, "measured": ["Measured at an unlisted temperature: a = 6.720 Å, b = 16.101 Å, c = 11.436 Å and β = 90.88° (Dittmar and Schäfer, Acta Crystallographica B 31, 2060, 1975; COD 2106673). The relaxed volume is 8.3% larger. In the measured cell, the relaxed fractional coordinates put every atom within 0.22 Å of its measured place."], "notes_on_the_results": {"notes": ["Relaxed GeS₂: space group P2_1/c, 48 atoms in the primitive cell, 27.93 Å³ per atom, 2.71 g/cm³", "Neighbours: Ge1, Ge2, Ge3 and Ge4 have 4 S at 2.20 to 2.22 Å [GeS₄ tetrahedron, angles 98 to 116°]. S1, S2, S3, S4, S5, S6, S7 and S8 have 2 Ge at 2.20 to 2.22 Å (82 to 102° apart). The shortest Ge–Ge distance is 2.91 Å.", "The strongest bonds, judged by their lengths, form layers, and the shortest contact between those is S–S at 3.67 Å.", "DFT ends in this structure both from the starting structure and from a learned potential's guess. Those two relaxations were in r²SCAN, from whose result r²SCAN0 went on.", "Formation energy: −0.438 eV per atom, from Ge (space group Fd-3m) and orthorhombic S₈ (space group Fddd).", "Magnetism: no moments.", "r²SCAN had relaxed the crystal to 27.94 Å³ per atom.", "Band gap (r²SCAN0): 4.51 eV, direct, at Γ. On this structure r²SCAN's gap is 2.81 eV, and direct. r²SCAN0 is meant for wide gaps. In our tests, those that it put under 5 eV were 0.8 eV too wide on average."]}, "run_times": {"this_calculation": ["The learned potential PET-MAD, first guess at the structure, which DFT may not use (48 atoms): 14 s on 4 vCPUs (Intel Xeon).", "r²SCAN single point, 3 runs (48 atoms): from 17 s (8 k-points, spin-polarised) to 43 s (36 k-points) on 16 vCPUs (AMD EPYC), summing to 90 s.", "r²SCAN single point (48 atoms, 4 k-points): 15 s on 4 vCPUs (AMD EPYC).", "r²SCAN relaxation, 3 runs (48 atoms): from 29 s (36 k-points, 2 steps) to 46 s (6 k-points, 6 steps) on 16 vCPUs, summing to 1.8 min.", "r²SCAN0 relaxation (48 atoms, 4 k-points, 8 steps): 2.1 min on 32 vCPUs (AMD EPYC).", "r²SCAN single point with band energies, 2 runs (48 atoms, 8 k-points): 27 s (bands at 10 k-points) and 81 s (bands at 28 k-points) on 16 vCPUs.", "r²SCAN0 single point with band energies (48 atoms, 4 k-points, bands at 1 k-point): 40 s on 32 vCPUs (AMD EPYC).", "Together these used 2.9 vCPU-hours."]}}